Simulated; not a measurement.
{"formula": "Cs2KScSb2", "space_group": "Ibam", "property": "spin–orbit splittings at the band edges", "method": {"name": "r²SCAN with spin–orbit coupling", "program": "dft", "known_error": "In our tests on 11 semiconductors with no atom heavier than tellurium, r²SCAN's split-off energies were typically 5% under the measured ones (in Carrier and Wei, arXiv:cond-mat/0403409), while its gaps are usually too narrow, and its spin splittings have had only one test against measurement (Sakano et al., arXiv:1205.3005)."}, "notes": ["The bands, and so the gap, were made self-consistent with spin–orbit coupling, with no atom moved.", "The crystal has an inversion, which with time reversal keeps every level twofold, so no band's spins are split.", "Coordinates of k are in the reciprocal axes of the conventional cell.", "The remaining notes are on the crystal's structure and ground state.", "The gap in r²SCAN+rVV10 is typically 20 to 30% too narrow, by our tests."], "values": {"r²SCAN_gap_without_the_coupling_eV": 1.44, "r²SCAN_gap_with_the_coupling_eV": 1.41, "valence_top_at": "near k = (0, 0.33, 0)", "conduction_bottom_at": "zone-boundary point k = (0, 1, 0)", "valence_spin_splitting_meV": 0, "valence_spin_splitting_coefficient_α_eV_Å": 0, "conduction_spin_splitting_meV": 0, "conduction_spin_splitting_coefficient_α_eV_Å": 0}, "structure": {"cell": {"a": 7.991, "b": 17.028, "c": 7.439}, "sites": [["Cs", "8j", 0.232, 0.1788, 0], ["K", "4a", 0, 0, 0.25], ["Sc", "4b", 0.5, 0, 0.25], ["Sb", "8j", 0.1934, 0.4064, 0]], "relaxed_in": "r²SCAN+rVV10", "starting_structure": "a guess, made by putting other elements into another crystal's structure, and relaxing or resizing it with learned potentials"}, "ground_state": {"method": "r²SCAN+rVV10", "program": "dft", "energy_above_hull_meV_per_atom": 0, "magnetic_order": "none"}, "notes_on_the_results": {"notes": ["Without the coupling, the conduction edge at the zone-boundary point k = (0, 1, 0) has three levels within 185 meV. With it, the second pair of levels there lies 25 meV higher than the first, and the third 187 meV higher. The closest fit to one threefold level has a split-off energy of 19 meV. That doesn't count as a value, since unrelated levels can fit so small an energy by chance.", "Without the coupling, the valence edge isn't a threefold level that lies clear of the other bands, so it gets no split-off energy."]}, "run_times": {"this_property": ["r²SCAN single point, 2 runs (12 atoms): 15 s (3×3×3 k-mesh) and 31 s (75 k-points) on 4 vCPUs (Intel Xeon).", "r²SCAN single point with band energies (12 atoms, 3×3×3 k-mesh, bands at 46 k-points): 18 s on 16 vCPUs (Intel Xeon).", "r²SCAN single point with band energies (12 atoms, 3×3×3 k-mesh, bands at 32 k-points): 35 s on 4 vCPUs (Intel Xeon).", "r²SCAN+SOC single point with band energies (12 atoms, 3×3×3 k-mesh, with a search for the band edges over many further k-points): 24 s on 16 vCPUs (Intel Xeon).", "Together these used 17 vCPU-minutes."]}}